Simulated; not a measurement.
{"material": "amorphous Si₅₅N₂₂H₁₇O₆ at 2.617 g/cm³", "nominal_atomic_percent": {"H": 17.0, "N": 22.0, "O": 6.0, "Si": 55.0}, "how_its_cells_were_made": "Learned potentials (NEPs) cooled 6 melts of about 114 atoms (starting temperature 3200 to 3800 K) at 7 to 120 K/ps, at the stated density. Of several coolings of each, the amorphous one of lowest energy was annealed by the learned potential PET-MAD. The amorphous ones were 5 from NEP89 and 1 from the NEP fitted to PBEsol. VASP, in r²SCAN+rVV10 without spin, then relaxed each glass's atoms at 0 K. Springs hindered gas molecules from forming while it was hot, and O from bonding to C or H. The density is an input. So fast a quench leaves far more dangling bonds than a real film has, and the composition may really crystallise or unmix.", "cell": "Number 6 of 6. One cell's values scatter about the glass's.", "atoms_in_the_cell": {"H": 19, "N": 25, "O": 7, "Si": 62}, "structure": {"method": "A learned potential's quench, last relaxed in r²SCAN+rVV10 by our DFT code.", "cubic_cell_side_angstrom": 11.214, "positions_angstrom": {"H": [[0.16, 1.6, 2.97], [10.67, 4.75, 10.96], [2.1, 6.87, 7.85], [10.1, 5.2, 2.02], [1.23, 7.43, 10.08], [1.95, 1.55, 3.91], [6.9, 1.16, 6.36], [5.56, 2.34, 7.06], [9.92, 7.5, 2.46], [8.15, 4.13, 9.38], [11.02, 4.14, 3.5], [2.83, 6.9, 5.62], [5.27, 2.39, 1.09], [9.16, 9.98, 2.7], [8.85, 5.94, 9.89], [0.14, 8.11, 7.24], [10.78, 3.46, 9.72], [2.55, 9.5, 10.75], [8.13, 5.42, 1.09]], "N": [[3.32, 3.8, 0.38], [10.6, 5.26, 5.8], [3.46, 5.92, 3.23], [9.93, 8.15, 9.72], [1.21, 3.8, 7.41], [3.19, 2.23, 6.13], [11.0, 5.97, 8.44], [5.57, 4.92, 1.66], [8.57, 6.52, 7.37], [2.0, 5.04, 9.71], [0.74, 6.61, 3.78], [2.38, 2.28, 9.45], [3.83, 3.22, 3.08], [3.97, 4.16, 7.95], [2.29, 8.22, 2.0], [4.99, 4.31, 5.31], [9.75, 7.72, 5.09], [3.56, 6.73, 11.17], [0.84, 2.27, 0.45], [1.95, 4.26, 4.88], [7.77, 5.53, 4.75], [1.48, 11.02, 1.56], [11.1, 9.13, 0.46], [1.39, 5.68, 1.26], [0.16, 9.34, 3.32]], "O": [[9.7, 3.79, 7.87], [9.05, 0.67, 4.43], [7.32, 3.82, 6.74], [9.44, 2.88, 5.53], [7.11, 2.79, 4.41], [9.11, 2.84, 2.85], [7.68, 7.32, 2.64]], "Si": [[10.9, 5.66, 0.87], [4.99, 6.36, 2.5], [2.57, 5.31, 0.07], [5.98, 7.76, 5.84], [4.84, 0.2, 4.14], [7.49, 9.38, 9.01], [9.54, 6.71, 8.83], [3.69, 8.05, 5.99], [0.27, 1.07, 1.6], [4.56, 10.08, 0.41], [0.73, 10.13, 4.8], [10.93, 2.15, 10.32], [10.0, 7.78, 0.27], [4.54, 7.0, 9.77], [3.32, 1.61, 3.33], [7.06, 4.4, 0.91], [2.04, 9.78, 9.36], [4.49, 3.23, 6.62], [6.85, 6.63, 7.75], [9.13, 6.21, 5.74], [6.75, 7.49, 10.14], [6.77, 6.73, 3.91], [0.46, 0.83, 6.26], [5.92, 0.06, 6.14], [2.42, 3.8, 8.63], [0.45, 5.05, 4.46], [1.3, 6.43, 9.0], [2.49, 2.34, 11.18], [10.56, 8.84, 6.23], [6.8, 3.85, 9.91], [10.7, 7.79, 3.67], [11.01, 9.53, 9.91], [8.23, 10.68, 3.62], [6.58, 0.58, 2.55], [6.78, 1.52, 9.64], [7.99, 2.37, 1.67], [7.27, 9.59, 5.4], [7.9, 10.97, 10.67], [2.87, 0.7, 8.88], [6.7, 10.03, 1.13], [8.69, 2.92, 6.98], [7.79, 7.98, 1.13], [8.68, 2.25, 4.27], [3.55, 4.47, 4.2], [1.98, 6.62, 2.61], [4.51, 3.57, 1.56], [1.63, 2.92, 5.97], [5.48, 10.07, 8.06], [2.8, 0.56, 6.6], [4.89, 0.24, 9.75], [3.71, 8.58, 8.22], [3.81, 8.0, 1.13], [10.64, 0.48, 8.68], [10.97, 4.67, 7.37], [3.09, 0.47, 1.3], [0.99, 9.41, 1.78], [9.44, 1.04, 0.47], [6.75, 4.17, 5.23], [3.09, 10.05, 4.99], [5.24, 5.11, 8.67], [8.71, 9.95, 7.14], [8.43, 0.91, 8.01]]}}, "density": {"method": "It's an input.", "g_per_cm3": 2.62}, "pressure": {"method": "The static pressure at that density, in r²SCAN+rVV10 by our DFT code.", "known_error": "It was within 1.5 GPa of VASP's in 19 films. It depends on the quench, and isn't a prediction of a deposited film's stress.", "gpa": 5.2}, "thermal_conductivity": {"method": "Calculated by the harmonic theory of Allen and Feldman, in r²SCAN+rVV10 without spin, by our plane-wave PAW DFT code. That relaxed the cell's atoms again at its volume, to 0.003 eV/Å, and found its force constants by perturbation theory, at 500 eV and the k-point (¼, ¼, ¼). They were interpolated to 4×4×4 wavevectors, with the long-ranged forces of the Born charges. A mode's diffusivity sums its couplings to the others by the heat flux, and we gave that sum's delta function a Gaussian's standard deviation of 1.4 meV, which is four spacings of the lower half of the modes. The modes have Bose–Einstein statistics, and the structure is frozen at every temperature. Anharmonicity, the long free paths of sound waves, any electrons' heat and a film's interfaces are left out.", "known_error": "It failed its check, and can read far too low. For 17 films of silicon nitride, silicon and carbon at room temperature, it gave a median 0.7 of the measured value, and 0.4 to 1.0 for eight in ten. It told them apart no better than one constant does. Hydrogenated silicon came out at a third of the measured value, and a bulk diamond-like carbon at under a tenth. Three carbon films read 0.8 to 1.5 at room temperature, and 0.4 to 0.9 at 100 K.", "cautions": ["Some of these results are doubtful; see the notes after them."], "at_300_k_w_per_m_k": 0.812, "along_x_y_and_z_at_300_k_w_per_m_k": [0.822, 0.767, 0.847], "by_temperature_w_per_m_k": {"100 K": 0.406, "150 K": 0.574, "200 K": 0.684, "250 K": 0.759, "300 K": 0.812, "400 K": 0.878, "500 K": 0.916, "600 K": 0.939}, "notes_on_the_results": {"cautions": ["In this cell, halving or doubling the Gaussian changes the value at 100 K by 15%."]}}, "dielectric_response": {"method": "Perturbation theory in r²SCAN+rVV10 by our DFT code, on a shifted 2×2×2 mesh, with the ions' part from the harmonic modes at Γ. One soft mode can dominate that part in a cell.", "known_error": "These weren't checked against measurements, and defect levels in a quenched cell's gap can inflate them. In 16 cells the electronic constant was a median 7% above that of a method in VASP, and the static one 11%.", "electronic_dielectric_constant": 8.59, "static_dielectric_constant": 11.7, "mean_born_charges_e": {"H": -0.55, "N": -3.0, "O": -2.45, "Si": 1.65}}, "run_times": ["r²SCAN+rVV10 relaxation, perturbation theory with a field and Allen–Feldman sums in our DFT code (113 atoms): 754 s on 16 vCPUs (AMD EPYC)."]}